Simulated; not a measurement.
{"formula": "Sr2MoO5", "space_group": "C2/m", "property": "band gap", "method": {"name": "HSE06, without phonons or spin–orbit coupling, but for the values that name the coupling", "program": "dft", "known_error": "In our tests on 25 oxides of early transition metals to which it gave 2 to 4 eV, HSE06 missed the measured gap, mostly an edge of absorption, by 0.4 eV on average, and was usually too wide."}, "notes": ["Coordinates of k are in the reciprocal axes of the conventional cell."], "structure": {"cell": {"a": 12.804, "b": 6.068, "c": 7.464, "beta": 108.53}, "sites": [["Sr", "4i", 0.015, 0, 0.7727], ["Sr", "4i", 0.3548, 0, 0.9029], ["Mo", "4i", 0.3154, 0, 0.3677], ["O", "4g", 0, 0.2458, 0], ["O", "4i", 0.1859, 0, 0.4019], ["O", "4i", 0.4146, 0, 0.5932], ["O", "8j", 0.1757, 0.2664, 0.7727]], "relaxed_in": "r²SCAN", "starting_structure": "a calculated one from the Open Quantum Materials Database"}, "values": {"band_gap_eV": 3.71, "gap_type": "direct", "valence_top_at": "zone-boundary point k = (1, 0, −0.5)", "conduction_bottom_at": "zone-boundary point k = (1, 0, −0.5)", "least_direct_gap_eV": 3.71, "band_gap_with_spin_orbit_eV": 3.71}, "ground_state": {"method": "r²SCAN", "program": "dft", "energy_above_hull_meV_per_atom": 93, "band_gap_eV": 2.65, "magnetic_order": "none"}, "notes_on_the_results": {"notes": ["Spin–orbit coupling doesn't change the gap in r²SCAN on this structure, and so is taken not to change HSE06's."]}, "run_times": {"this_property": ["HSE06 single point with band energies (16 atoms, 36 k-points, bands at 4 k-points): 32 s on 16 vCPUs (AMD EPYC).", "r²SCAN+SOC single point with band energies (16 atoms, 36 k-points, with a search for the band edges over many further k-points): 15 s on 16 vCPUs (AMD EPYC).", "Together these used 13 vCPU-minutes.", "Of these, the runs added for a study of the band edges with spin–orbit coupling (methods run: r²SCAN+SOC) used 4.0 vCPU-minutes.", "A calculation may also rest on runs that weren't added for it."]}}